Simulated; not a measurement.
{"formula": "Ni3Zn2", "space_group": "Fdd2", "property": "Bader charges", "method": {"name": "r²SCAN, with Bader's analysis of the density", "program": "our DFT code", "known_error": "In our tests on over 100 crystals, our DFT code's and VASP's mean charges of an element differed by 0.01 e in the median, and by about 0.3 e at most, in perchlorates, where our DFT code's match a calculation with all the electrons."}, "notes": ["A Bader charge is not an oxidation state: in a salt it's usually smaller, and in an alloy it also counts how the atoms share the space.", "Our own script averages the atoms' charges, and gives any maximum of the density on a bond between two like atoms of a non-metal or metalloid to those atoms.", "Electrons between the atoms, as in an electride, count as an atom's unless the density has a maximum there."], "caution": "The crystal's structure or ground state is in some doubt; see the notes after the results.", "structure": {"cell": {"a": 8.497, "b": 12.097, "c": 4.464}, "sites": [["Ni", "8a", 0, 0, 0], ["Ni", "16b", 0.0362, 0.0985, 0.4729], ["Zn", "16b", 0.025, 0.1998, 0.9492]], "relaxed_in": "r²SCAN", "starting_structure": "a calculated one from the Alexandria database"}, "values": {"mean_charges_e": {"Ni": -0.17, "Zn": 0.25}, "mean_basin_volumes_Å3": {"Ni": 11.7, "Zn": 11.1}}, "ground_state": {"method": "r²SCAN", "program": "our DFT code", "energy_above_hull_meV_per_atom": 108, "magnetic_order": "antiferromagnetic", "kind_of_order_is_decided_in_this_method": false}, "notes_on_the_results": {"notes": ["The remaining notes are on the crystal's structure and ground state.", "The magnetic order is undecided, since the lowest states are too close to rank with confidence. Only some starts reach its moments, and DFT often gives such a metal moments that the real one lacks, so this one's may not be real."]}, "run_times": {"this_property": ["Our DFT code, r²SCAN single point with Bader charges (10 atoms, 768 k-points, spin-polarised): 3.3 min on 16 vCPUs (Intel Xeon)."]}}